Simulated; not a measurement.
{"formula": "AgCuAl2Te4", "space_group": "I-4", "property": "point defect", "of": {"defect": "Cu on Ag's site"}, "method": {"name": "HSE06 supercell at one k-point, with the atoms held where r²SCAN+rVV10 left them after a search in PBEsol, and corrected for its size", "program": "VASP 6.6.1, with our DFT code for the band gap and the permittivities, and pydefect 0.10.1 for the correction", "known_error": "This sort of defect wasn't checked systematically, but donors' levels deeper than 0.1 eV were 0.3 eV from measured ones on average, and anion vacancies' 0.5 eV."}, "notes": ["Charges from +2 to −2 were calculated, in a supercell of 48 atoms whose images lie 11.5 Å apart. There, at one mean-value k-point, away from Γ, VASP relaxed 13 defect structures with PBEsol, and then, with r²SCAN+rVV10, the best at each charge that the defect held. A relaxation stops, often at its first step in the second functional, once it is predicted to gain under 4 meV more in the first or 8 meV in the second, and that gain is counted. One that runs out of steps may have up to 50 meV left. The size correction (after Kumagai and Oba) uses a static permittivity of 9.7 to 9.9 by axis.", "Where Cu has a partly filled d or f shell, its levels are less sure, since its structures and spins are r²SCAN's, and a hybrid too can misplace such a shell.", "An electron that might trap itself beside it wasn't sought. Places off the site weren't searched at a charge of 0, and so small an ion may lie lower at one. Only the nearest neighbours are listed, so longer bonds may be left out.", "The remaining notes are on the crystal's structure and ground state.", "r²SCAN+rVV10 puts Cu's and Ag's filled d levels too high, so such a compound's gap is typically 0.6 to 1.1 eV too narrow, and can close.", "With spin–orbit coupling a gap in r²SCAN+rVV10 is usually too narrow, so it needn't be nearer the real one than the gap without."], "structure": {"cell": {"a": 6.16, "c": 12.05}, "sites": [["Ag", "2a", 0, 0, 0], ["Cu", "2c", 0, 0.5, 0.25], ["Al", "2b", 0, 0, 0.5], ["Al", "2d", 0, 0.5, 0.75], ["Te", "8g", 0.2372, 0.2445, 0.3692]], "relaxed_in": "r²SCAN+rVV10", "starting_structure": "a calculated one from the Open Quantum Materials Database"}, "values": {"host_band_gap_eV": 2.12, "stable_charges": [0], "transition_levels": []}, "ground_state": {"method": "r²SCAN+rVV10", "program": "our DFT code", "energy_above_hull_meV_per_atom": 7, "magnetic_order": "none"}, "notes_on_the_results": {"notes": ["VASP then ran HSE06 on one of the defect's structures and on the perfect cell, with the atoms held. Those are the states that were stable in r²SCAN or might become so, and the hybrid hasn't tested any other charge. The valence-band top is the perfect cell's highest level, moved by r²SCAN's step from its k-point to the true top, and the gap of 2.1 eV is HSE06's by our DFT code. These values leave out spin–orbit coupling, which narrows the ground state's gap by 0.14 eV.", "The defect is neutral at every Fermi level, with no level found in the gap. No positive state was found to be stable in the gap. No negative state was found to be stable in the gap.", "Counting from the valence-band top, the study from r²SCAN+rVV10's energies, in the same gap, has no level in the gap.", "At a charge of 0, it has 4 Te at 2.60 Å, where Ag had 4 Te at 2.75 Å."]}, "run_times": {"this_property": ["Our DFT code, r²SCAN single point, 2 runs (8 atoms): 10 s (36 k-points) and 19 s (200 k-points) on 4 vCPUs (AMD EPYC).", "Our DFT code, r²SCAN single point with band energies, 3 runs (8 atoms): from 14 s (36 k-points, bands at 18 k-points) to 20 s (36 k-points, bands at 62 k-points) on 4 vCPUs (AMD EPYC), summing to 48 s.", "Our DFT code, HSE06 single point with band energies (8 atoms, 4×4×4 k-mesh, bands at 2 k-points): 80 s on 16 vCPUs (AMD EPYC).", "Our DFT code, r²SCAN DFPT Γ-point phonons, permittivity and Born charges with their ground state (8 atoms, 75 k-points, 6×6×6 k-mesh for the density and further k-points of its own for the field's response): 62 s on 16 vCPUs (AMD EPYC).", "pydefect, finite-size charge corrections, 12 runs: 2 to 3 s each on 4 vCPUs (AMD EPYC), summing to 26 s.", "Its runs, timed or not, include those on the perfect crystal, and the semilocal search for the defect's structures."]}}